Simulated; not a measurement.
{"formula": "SrCoGe3", "space_group": "Cmmm", "property": "orbital make-up of the electronic states", "method": {"name": "r²SCAN, with Löwdin's projections of the states", "program": "our DFT code", "known_error": "In our tests on 61 crystals, our DFT code and VASP agreed within 0.05 eV on a centre and 1 point on a share nine times in ten, but another choice of orbitals often changes a share by 10 to 60% of itself, and typically moves a centre by 0.1 eV, or by 0.3 for an early metal's d and 0.7 for a metal's p."}, "notes": ["Our DFT code projects the states on free atoms' orbitals, made orthogonal by Löwdin's method, and our own script averages over energy, so counts and shares are approximate.", "A shell's centre is the mean energy of the middle 80% of its filled states, over all its element's atoms, and its marks are the means around their 10% and 90% points. Its count includes its share of the bonds, so a formally empty shell has one too.", "Energies are from the Fermi level, and states are counted down to −12 eV, or −17 for Ge 4s and Ge 4p. A shell may have gaps between its marks, so its centre is a mean and needn't be a level. Weight in a distant band can pull a mark far out, and the centre too.", "Densities of states are of both spins, and are converged to about 5%, except beside narrow peaks and in dips. Those at the Fermi level are averaged over about 0.1 eV, so beside a steep edge they take in its tail.", "The rest of the states lies in shells that aren't named, such as most elements' outer s, or in no orbital, as between the atoms. Most metals' empty p shells aren't projected on, so their neighbours' counts and shares take in part of that weight.", "The empty d shell of Sr is projected on for the shares, and not for the counts.", "The d shell of Sr is wide enough to take in part of the neighbours' states, so its weight at the Fermi level can be too high.", "The remaining notes are on the crystal's structure and ground state.", "r²SCAN puts the magnetic metals Cr, Fe and Co too low in energy beside many of their compounds, so one that has been made can seem unstable, most of all where that element is among its competing phases.", "r²SCAN can give a metal moments that are too large, or that the real one lacks, and can choose the wrong order."], "caution": "The crystal's structure or ground state is in some doubt; see the notes after the results.", "values": {"filled_shells": {"Co 3d": {"electrons_per_atom": 8.0, "centre_eV": -1.78, "lower_mark_eV": -3.3, "upper_mark_eV": -0.5}, "Ge 4s": {"electrons_per_atom": 1.5, "centre_eV": -8.5, "lower_mark_eV": -10.7, "upper_mark_eV": -4.4}, "Ge 4p": {"electrons_per_atom": 2.9, "centre_eV": -2.86, "lower_mark_eV": -7.1, "upper_mark_eV": -0.8}}, "states_at_the_fermi_level_per_eV_per_atom": 0.47, "mean_states_per_eV_per_atom_in_ranges_from_the_fermi_level": {"−1.5 to 0 eV": 0.78, "−0.3 to 0 eV": 0.51, "0 to 0.3 eV": 0.45, "0 to 1.5 eV": 0.38}, "shares_at_the_fermi_level_percent": {"Co 3d": 47, "Ge 4p": 33, "Sr 4d": 10, "Ge 4s": 5, "the rest": 4}, "states_at_the_fermi_level_per_eV_per_atom_of_its_element": {"Sr 4d": 0.24, "Co 3d": 1.12, "Ge 4s": 0.041, "Ge 4p": 0.26}}, "structure": {"cell": {"a": 4.188, "b": 21.793, "c": 4.338}, "sites": [["Sr", "4i", 0, 0.169, 0], ["Co", "4j", 0, 0.395, 0.5], ["Ge", "4i", 0, 0.4433, 0], ["Ge", "4j", 0, 0.0572, 0.5], ["Ge", "4j", 0, 0.2863, 0.5]], "relaxed_in": "r²SCAN", "starting_structure": "a calculated one from the Alexandria database"}, "ground_state": {"method": "r²SCAN", "program": "our DFT code", "energy_above_hull_meV_per_atom": 89, "magnetic_order": "antiferromagnetic"}, "notes_on_the_results": {"notes": ["Within 1.5 eV of the Fermi level the density of states, per eV and atom and averaged over about 0.1 eV, is highest (1.15) at −0.65 eV. It stays above half of that from −0.88 to −0.38 eV. Within 1.5 eV of the Fermi level it is lowest (0.27) at +1.05 eV.", "The remaining notes are on the crystal's structure and ground state.", "Another structure of this formula, one built by analogy with a form of SrIrGe₃, in space group I4mm, lies 52 meV per atom below the crystal."]}, "run_times": {"this_property": ["Our DFT code, r²SCAN single point with density of states, 2 runs (20 atoms, 324 k-points, 2,048-point k-mesh for the density of states, spin-polarised): 8.6 to 10 min each on 16 vCPUs (Intel Xeon).", "Of these, the runs added for the analysis of the shells (methods run: r²SCAN) used 2.3 vCPU-hours.", "Of these, the runs added for the analysis of the Fermi level (methods run: r²SCAN) used 2.7 vCPU-hours.", "A calculation may also rest on runs that weren't added for it."]}}